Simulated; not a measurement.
{"formula": "NiCu3", "space_group": "P6_3/mmc", "property": "plasma frequency and Fermi velocity", "method": {"name": "r²SCAN", "program": "The DFT code and BoltzTraP2 26.3.1", "known_error": "In our tests on 28 metals, its plasma frequencies missed the measured ones by 13% in the median and were mostly too high, most of all in the magnets Fe and FeSn, at 1.7 and 2.6 times the measured."}, "notes": ["BoltzTraP2 interpolated the bands from 444 irreducible k-points. The sums over the Fermi surface are at 300 K, without spin–orbit coupling. The plasma frequency is Drude's, unscreened. All electrons are taken to have one mean free path λ, which isn't calculated. Correlations that make electrons heavier are left out."], "values": {"plasma_frequency_eV": 5.76, "rms_fermi_velocity_1e5_m_per_s": 5.56, "resistivity_times_mean_free_path_1e-16_ohm_m2": 8.69, "lowest_plasma_frequency_eV": 5.67, "highest_plasma_frequency_eV": 5.94, "resistivity_times_mean_free_path_along_best_axis_1e-16_ohm_m2": 8.5, "resistivity_times_mean_free_path_along_worst_axis_1e-16_ohm_m2": 8.78}, "structure": {"cell": {"a": 5.014, "c": 4.097}, "sites": [["Ni", "2c", "1/3", "2/3", 0.25], ["Cu", "6h", 0.8325, 0.665, 0.25]], "relaxed_in": "r²SCAN", "starting_structure": "a calculated one from the Alexandria database"}, "ground_state": {"method": "r²SCAN", "program": "dft", "energy_above_hull_meV_per_atom": 40, "magnetic_order": "none"}, "notes_on_the_results": {"notes": ["The plasma frequency is 5.67 eV in the ab plane and 5.94 along c, with a root mean square of 5.76. On their own k-mesh, these sums have 0.46 states per eV and atom at the Fermi level.", "The resistivity times λ is 8.78 × 10⁻¹⁶ Ω m² in the ab plane and 8.50 along c, with a harmonic mean of 8.69.", "The remaining notes are on the crystal's structure and ground state.", "Another structure of this formula, one built by analogy with a form of PdCu₃, in space group P4/mmm, lies 15 meV per atom below the crystal."]}, "run_times": {"this_property": ["r²SCAN single point with band energies, 2 runs (8 atoms, 640 k-points): 11 s (bands at 72 k-points) and 15 s (bands at 189 k-points) on 4 vCPUs (AMD EPYC).", "r²SCAN single point with band energies, 3 runs (8 atoms, 640 k-points): from 9 s (bands at 320 k-points) to 10 s (bands at 444 k-points) on 16 vCPUs (AMD EPYC), summing to 29 s.", "BoltzTraP2, band interpolation and Boltzmann transport, 3 runs (8 atoms, 7 bands): from 15 s (72 irreducible k-points) to 18 s (444 irreducible k-points) on 4 vCPUs (AMD EPYC), summing to 49 s.", "Together these used 13 vCPU-minutes."]}}